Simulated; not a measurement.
{"formula": "Sm11Ni4In9", "space_group": "Cmmm", "property": "Bader charges", "method": {"name": "r²SCAN, with Bader's analysis of the density", "program": "our DFT code", "known_error": "In our tests on ten compounds of lanthanides with 4f in the core, our DFT code's charge on the lanthanide was 0.03 to 0.08 e higher than VASP's, and no other element's differed by more."}, "notes": ["Sites are numbered by element in the order of the structure's list, and are given only where an element's atoms differ by 0.05 e or more.", "A Bader charge is not an oxidation state: in a salt it's usually smaller, and in an alloy it also counts how the atoms share the space.", "Our own script averages the atoms' charges, and gives any maximum of the density on a bond between two like atoms of a non-metal or metalloid to those atoms.", "Electrons between the atoms, as in an electride, count as an atom's unless the density has a maximum there.", "The remaining notes are on the crystal's structure and ground state.", "Sm is calculated as trivalent, with its 4f electrons held in the core, so their moment and levels are left out. Its PAW file is pslibrary's, regenerated with an added f projector that was set by agreement with VASP."], "values": {"mean_charges_e": {"Sm": 1.27, "Ni": -1.21, "In": -1.01}, "charges_of_unlike_sites_e": {"Sm1": 1.19, "Sm2": 1.37, "Sm3": 1.19, "Sm4": 1.37, "Sm5": 1.23, "In1": -0.85, "In2": -1.04, "In3": -1.03}, "mean_basin_volumes_Å3": {"Sm": 21.0, "Ni": 20.8, "In": 31.0}}, "structure": {"cell": {"a": 14.632, "b": 21.932, "c": 3.703}, "sites": [["Sm", "2a", 0, 0, 0], ["Sm", "4g", 0.3131, 0, 0], ["Sm", "4i", 0, 0.1617, 0], ["Sm", "4i", 0, 0.3747, 0], ["Sm", "8p", 0.2477, 0.169, 0], ["Ni", "8q", 0.1528, 0.3985, 0.5], ["In", "2c", 0.5, 0, 0.5], ["In", "8q", 0.1028, 0.2648, 0.5], ["In", "8q", 0.1502, 0.0699, 0.5]], "relaxed_in": "r²SCAN", "starting_structure": "a calculated one from the Materials Project"}, "ground_state": {"method": "r²SCAN", "program": "our DFT code", "energy_above_hull_meV_per_atom": 0, "magnetic_order_without_4f_moments": "none"}, "run_times": {"this_property": ["Our DFT code, r²SCAN single point with Bader charges (24 atoms, 168 k-points): 48 s on 16 vCPUs (AMD EPYC)."]}}